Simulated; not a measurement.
{"formula": "Bi2Si2O7", "space_group": "C2/m", "property": "Seebeck coefficient against doping and temperature", "of": {"carriers": "electrons"}, "method": {"name": "Boltzmann equation at a constant relaxation time, on HSE06's bands with spin–orbit coupling, as our own script fitted them to its levels and r²SCAN's", "program": "The DFT code and BoltzTraP2 26.3.1", "known_error": "In our only tests with gaps over 1 eV in r²SCAN, on three oxides and TiCoSb, whose gaps reach 2.2 eV, it fell short of all 14 measured coefficients, typically by a third."}, "notes": ["BoltzTraP2 interpolated the bands from 208 k-points that symmetry leaves distinct, and misses further points near the edges by about 1 meV.", "Each mass is that of one parabolic band with as many electrons and the same conductivity or Seebeck coefficient.", "The values without an axis are for grains of all orientations side by side. In so low a symmetry the axes are the conductivity's principal ones, which are found anew at each doping and temperature.", "While one sign of carrier conducts, the coefficient depends on how the relaxation time changes with energy, and not on its length. The second set of values has scattering in proportion to the density of states, which in doped crystals missed measurements by more, nearly always falling short, and sometimes had the wrong sign.", "The highest power factor is sought among the dopings of 10¹⁷ to 10²¹ per cm³ that give the coefficient the carriers' own sign, and leave the Fermi level within 0.5 eV of the gap.", "Doping only moves the Fermi level in the static crystal's bands, which is crude at 10²¹ per cm³. Phonon drag and polarons are left out, and whether the crystal can be so doped or so heated isn't calculated.", "The remaining notes are on the crystal's structure and ground state.", "With spin–orbit coupling a gap in r²SCAN is usually too narrow, so it needn't be nearer the real one than the gap without."], "values": {"net_doping_per_cm3": [1e+18, 1e+19, 1e+20, 1e+21], "seebeck_coefficient_microvolt_per_K": {"300 K": [-468, -273, -106, -27], "600 K": [-560, -363, -178, -54], "900 K": [-616, -418, -227, -79]}, "seebeck_coefficient_with_scattering_by_density_of_states_microvolt_per_K": {"300 K": [-415, -224, -70, -7], "600 K": [-505, -309, -128, -15], "900 K": [-557, -359, -170, -27]}, "seebeck_coefficient_by_axis_microvolt_per_K": {"best conducting": {"300 K": [-468, -274, -108, -29], "600 K": [-562, -365, -180, -57], "900 K": [-618, -421, -230, -82]}, "second": {"300 K": [-466, -272, -104, -25], "600 K": [-557, -360, -174, -49], "900 K": [-610, -412, -221, -71]}, "third": {"300 K": [-468, -274, -107, -30], "600 K": [-562, -365, -180, -59], "900 K": [-620, -422, -232, -85]}}, "conductivity_over_relaxation_time_1e18_per_ohm_m_s": {"300 K": [0.035, 0.35, 3.3, 25], "600 K": [0.033, 0.33, 3.2, 24], "900 K": [0.031, 0.3, 3.0, 23]}, "conductivity_over_relaxation_time_by_axis_1e18_per_ohm_m_s": {"best conducting": {"300 K": [0.048, 0.47, 4.5, 35], "600 K": [0.045, 0.45, 4.3, 35], "900 K": [0.042, 0.42, 4.1, 33]}, "second": {"300 K": [0.039, 0.39, 3.7, 25], "600 K": [0.036, 0.36, 3.4, 24], "900 K": [0.033, 0.33, 3.1, 23]}, "third": {"300 K": [0.019, 0.19, 1.8, 14], "600 K": [0.018, 0.18, 1.7, 14], "900 K": [0.017, 0.17, 1.6, 14]}}, "fermi_level_above_the_conduction_band_bottom_eV": {"300 K": [-0.08, -0.01, 0.08, 0.37], "600 K": [-0.21, -0.09, 0.06, 0.36], "900 K": [-0.36, -0.18, 0.02, 0.34]}, "conductivity_mass_in_electron_masses": {"300 K": [0.8, 0.8, 0.84, 1.1], "600 K": [0.85, 0.86, 0.89, 1.2], "900 K": [0.92, 0.93, 0.95, 1.2]}, "seebeck_mass_in_electron_masses": {"300 K": [0.82, 0.82, 0.84, 0.92], "600 K": [0.84, 0.84, 0.85, 0.92], "900 K": [0.86, 0.86, 0.87, 0.92]}, "highest_power_factor_over_relaxation_time_1e10_W_per_m_K2_s": {"300 K": 3.9, "600 K": 10, "900 K": 18}, "doping_at_that_power_factor_per_cm3": {"300 K": 6e+19, "600 K": 2e+20, "900 K": 3e+20}, "seebeck_coefficient_at_that_power_factor_microvolt_per_K": {"300 K": -134, "600 K": -138, "900 K": -144}, "gap_of_these_bands_eV": 3.0}, "structure": {"cell": {"a": 7.093, "b": 9.271, "c": 4.714, "beta": 99.98}, "sites": [["Bi", "4g", 0, 0.306, 0], ["Si", "4i", 0.2185, 0, 0.4285], ["O", "2c", 0, 0, 0.5], ["O", "4i", 0.3692, 0, 0.7355], ["O", "8j", 0.2503, 0.1455, 0.251]], "relaxed_in": "r²SCAN", "starting_structure": "a calculated one, made by putting other elements into a structure from the Materials Project or the Crystallography Open Database and relaxing it with the learned potential PET-OMat"}, "ground_state": {"method": "r²SCAN", "program": "dft", "energy_above_hull_meV_per_atom": 53, "magnetic_order": "none"}, "notes_on_the_results": {"notes": ["The bands are r²SCAN's, corrected by a fit to HSE06's own levels at 51 k-points. Near the edges the fit misses a point that is left out of it by about 1 meV, on average.", "The bands have a gap of 3.00 eV, against a gap of 2.29 eV in r²SCAN with spin–orbit coupling.", "Within 0.3 eV of their bottom, the conduction bands have minima at the zone-boundary point k = (0, 0, 0.5) (one valley). Here k is in the reciprocal axes of the conventional cell. Valleys with a barrier of under 15 meV between them count as one.", "The remaining notes are on the crystal's structure and ground state.", "Without spin–orbit coupling, a wide gap in r²SCAN of an oxide of Bi is typically within about 10% of the measured edge of absorption."]}, "run_times": {"this_property": ["r²SCAN+SOC single point with band energies, 5 runs (11 atoms, 75 k-points): from 7 s (bands at 5 k-points) to 20 s (bands at 133 k-points) on 16 vCPUs (AMD EPYC), summing to 59 s.", "Gaussian-process model of a hybrid's correction to the bands, 3 runs: 1 to 2 s each on 4 vCPUs (AMD EPYC), summing to 4 s.", "HSE06+SOC single point with band energies, 2 runs (11 atoms, 36 k-points, light settings): 49 s (bands at 16 k-points) and 73 s (bands at 21 k-points) on 16 vCPUs (AMD EPYC).", "BoltzTraP2, band interpolation and Boltzmann transport (11 atoms, 4 bands, 208 irreducible k-points): 5 s on 4 vCPUs (AMD EPYC).", "BoltzTraP2, band interpolation and search for valleys (11 atoms, 4 bands, 208 irreducible k-points): 3 s on 4 vCPUs (AMD EPYC).", "Together these used 49 vCPU-minutes."]}}